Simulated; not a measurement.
{"formula": "Rb7GdFe6O2(PO4)8", "space_group": "P-1", "property": "electric field gradients and quadrupole couplings", "method": {"name": "r²SCAN+U (U = 2.5 eV on Fe)", "program": "dft", "known_error": "In our tests on 74 crystals, none a known magnet or with a U, 83 quadrupole couplings lay typically 10% from the measured ones, but small ones can be far off, and in four salts with nearly degenerate d orbitals Fe's Mössbauer splittings were mostly 1.6 to 3 times too large."}, "notes": ["The gradients are for atoms at rest. Vzz is the tensor's principal value of largest size. A coupling is the size of eQVzz/h, for the isotope's tabulated quadrupole moment Q (Stone, IAEA, INDC(NDS)-0833, 2021). A site's number counts its element's sites in the structure's order.", "Spin–orbit coupling is left out, which can move the gradients at and beside Gd. In our tests it moved some heavy elements' by next to nothing, and Bi's in Bi₂Se₃ by over half.", "The gradient at Gd is less sure than the known error says: in our tests on three metals, Gd's was 0.4 to 1.6 times the measured one.", "The remaining notes are on the crystal's structure and ground state.", "In our tests on oxides, the gap in r²SCAN with a U missed measured ones by 0.5 eV on average, and was about as often too wide as too narrow.", "r²SCAN+U can choose the wrong magnetic order, or give one to a crystal that really has none."], "caution": "Some of these results are doubtful; see the notes after them.", "values": {"sites": {"Rb1": {"Vzz_1e21_V_per_m2": 9.7, "asymmetry": 0.77, "Vzz_axis": "at 80° to its shortest bond (to O)", "isotope": "87Rb", "quadrupole_coupling_size_MHz": 31.3, "highest_NQR_line_MHz": 17.1}, "Rb2": {"Vzz_1e21_V_per_m2": -3.52, "asymmetry": 0.95, "isotope": "87Rb", "quadrupole_coupling_size_MHz": 11.4, "highest_NQR_line_MHz": 6.48}, "Rb3": {"Vzz_1e21_V_per_m2": 3.03, "asymmetry": 0.4, "Vzz_axis": "at 85° to its shortest bond (to O)", "isotope": "87Rb", "quadrupole_coupling_size_MHz": 9.77, "highest_NQR_line_MHz": 5.01}, "Rb4": {"Vzz_1e21_V_per_m2": 6.02, "asymmetry": 0.69, "Vzz_axis": "at 87° to its shortest bond (to O)", "isotope": "87Rb", "quadrupole_coupling_size_MHz": 19.4, "highest_NQR_line_MHz": 10.5}, "Gd": {"Vzz_1e21_V_per_m2": -6.36, "asymmetry": 0.98, "isotope": "155Gd", "quadrupole_coupling_size_MHz": 195, "highest_NQR_line_MHz": 112}, "Fe1": {"Vzz_1e21_V_per_m2": -5.13, "asymmetry": 0.35}, "Fe2": {"Vzz_1e21_V_per_m2": 2.89, "asymmetry": 0.32}, "Fe3": {"Vzz_1e21_V_per_m2": 4.52, "asymmetry": 0.29}, "P1": {"Vzz_1e21_V_per_m2": 1.42, "asymmetry": 0.47}, "P2": {"Vzz_1e21_V_per_m2": 1.11, "asymmetry": 0.03}, "P3": {"Vzz_1e21_V_per_m2": -1.12, "asymmetry": 0.94}, "P4": {"Vzz_1e21_V_per_m2": 0.98, "asymmetry": 0.98}, "O1": {"Vzz_1e21_V_per_m2": 8.52, "asymmetry": 0.09, "isotope": "17O", "quadrupole_coupling_size_MHz": 5.27, "highest_NQR_line_MHz": 1.58}, "O2": {"Vzz_1e21_V_per_m2": 9.39, "asymmetry": 0.27, "isotope": "17O", "quadrupole_coupling_size_MHz": 5.81, "highest_NQR_line_MHz": 1.72}, "O3": {"Vzz_1e21_V_per_m2": 9.0, "asymmetry": 0.16, "isotope": "17O", "quadrupole_coupling_size_MHz": 5.57, "highest_NQR_line_MHz": 1.66}, "O4": {"Vzz_1e21_V_per_m2": 9.07, "asymmetry": 0.21, "isotope": "17O", "quadrupole_coupling_size_MHz": 5.62, "highest_NQR_line_MHz": 1.67}, "O5": {"Vzz_1e21_V_per_m2": 8.3, "asymmetry": 0.12, "isotope": "17O", "quadrupole_coupling_size_MHz": 5.14, "highest_NQR_line_MHz": 1.54}, "O6": {"Vzz_1e21_V_per_m2": 8.16, "asymmetry": 0.08, "isotope": "17O", "quadrupole_coupling_size_MHz": 5.05, "highest_NQR_line_MHz": 1.51}, "O7": {"Vzz_1e21_V_per_m2": 8.46, "asymmetry": 0.31, "isotope": "17O", "quadrupole_coupling_size_MHz": 5.23, "highest_NQR_line_MHz": 1.54}, "O8": {"Vzz_1e21_V_per_m2": 8.37, "asymmetry": 0.42, "isotope": "17O", "quadrupole_coupling_size_MHz": 5.18, "highest_NQR_line_MHz": 1.5}, "O9": {"Vzz_1e21_V_per_m2": 9.57, "asymmetry": 0.3, "isotope": "17O", "quadrupole_coupling_size_MHz": 5.93, "highest_NQR_line_MHz": 1.75}, "O10": {"Vzz_1e21_V_per_m2": 8.1, "asymmetry": 0.48, "isotope": "17O", "quadrupole_coupling_size_MHz": 5.01, "highest_NQR_line_MHz": 1.44}, "O11": {"Vzz_1e21_V_per_m2": 8.19, "asymmetry": 0.49, "isotope": "17O", "quadrupole_coupling_size_MHz": 5.07, "highest_NQR_line_MHz": 1.46}, "O12": {"Vzz_1e21_V_per_m2": 9.13, "asymmetry": 0.6, "isotope": "17O", "quadrupole_coupling_size_MHz": 5.65, "highest_NQR_line_MHz": 1.6}, "O13": {"Vzz_1e21_V_per_m2": 9.43, "asymmetry": 0.36, "isotope": "17O", "quadrupole_coupling_size_MHz": 5.83, "highest_NQR_line_MHz": 1.71}, "O14": {"Vzz_1e21_V_per_m2": 8.88, "asymmetry": 0.22, "isotope": "17O", "quadrupole_coupling_size_MHz": 5.5, "highest_NQR_line_MHz": 1.63}, "O15": {"Vzz_1e21_V_per_m2": -4.88, "asymmetry": 0.8, "isotope": "17O", "quadrupole_coupling_size_MHz": 3.02, "highest_NQR_line_MHz": 0.825}, "O16": {"Vzz_1e21_V_per_m2": 9.82, "asymmetry": 0.19, "isotope": "17O", "quadrupole_coupling_size_MHz": 6.08, "highest_NQR_line_MHz": 1.81}, "O17": {"Vzz_1e21_V_per_m2": 9.01, "asymmetry": 0.49, "isotope": "17O", "quadrupole_coupling_size_MHz": 5.58, "highest_NQR_line_MHz": 1.6}}}, "structure": {"cell": {"a": 9.302, "b": 9.922, "c": 10.036, "alpha": 91.93, "beta": 94.23, "gamma": 115.96}, "sites": [["Rb", "1a", 0, 0, 0], ["Rb", "2i", 0.1271, 0.9767, 0.3752], ["Rb", "2i", 0.1827, 0.44, 0.9054], ["Rb", "2i", 0.4248, 0.7911, 0.6578], ["Gd", "1g", 0, 0.5, 0.5], ["Fe", "2i", 0.3359, 0.0935, 0.754], ["Fe", "2i", 0.3426, 0.422, 0.2776], ["Fe", "2i", 0.3448, 0.8933, 0.0325], ["P", "2i", 0.0593, 0.7576, 0.7795], ["P", "2i", 0.2902, 0.3326, 0.572], ["P", "2i", 0.3029, 0.7319, 0.3053], ["P", "2i", 0.4088, 0.2309, 0.0382], ["O", "2i", 0.0789, 0.6273, 0.7104], ["O", "2i", 0.1159, 0.2674, 0.2247], ["O", "2i", 0.126, 0.7837, 0.9286], ["O", "2i", 0.1504, 0.9021, 0.705], ["O", "2i", 0.1636, 0.392, 0.5536], ["O", "2i", 0.2046, 0.7099, 0.4255], ["O", "2i", 0.215, 0.1754, 0.6268], ["O", "2i", 0.2403, 0.8036, 0.1968], ["O", "2i", 0.2842, 0.5793, 0.2465], ["O", "2i", 0.3155, 0.2167, 0.8993], ["O", "2i", 0.3206, 0.0849, 0.1081], ["O", "2i", 0.3455, 0.3122, 0.4335], ["O", "2i", 0.4067, 0.3651, 0.1174], ["O", "2i", 0.414, 0.7331, 0.9712], ["O", "2i", 0.4327, 0.0075, 0.8764], ["O", "2i", 0.4297, 0.4415, 0.6695], ["O", "2i", 0.4816, 0.8366, 0.3546]], "relaxed_in": "r²SCAN+U (U = 2.5 eV on Fe)", "starting_structure": "a calculated one from the Materials Project"}, "ground_state": {"method": "r²SCAN+U", "program": "dft", "energy_above_hull_meV_per_atom": 0, "magnetic_order": "ferrimagnetic", "kind_of_order_is_decided_in_this_method": false}, "notes_on_the_results": {"notes": ["The gradients are those of the magnetic state, whose order, uneven filling of the orbitals or slight distortion can give a site a gradient or an asymmetry that the structure's symmetry forbids. Where it makes a site's atoms differ, the largest is given. Vzz runs from −0.95 to +0.98 at P4. An NQR line leaves out the hyperfine field of that order, which would split it.", "Where the asymmetry is near 1, Vzz's sign and axis say little.", "The remaining notes are on the crystal's structure and ground state.", "The magnetic order is undecided, since the lowest states are too close to rank with confidence."]}, "run_times": {"this_property": ["r²SCAN+U single point with electric field gradients (56 atoms, 48 k-points, spin-polarised): 11 min on 16 vCPUs (AMD EPYC)."]}}